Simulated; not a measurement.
{"material": "amorphous TiO₂", "defect": "interstitial Cu", "method": "These results are calculated by density functional theory, in the hybrid HSE06 unless a key names another functional. The film is modelled by 6 periodic cells, with no surface, which were chosen from 8 for a low energy and a wide gap. First the learned potential PET-MAD-S 1.6 quenched them from the melt at about 50 K/ps, with springs to keep hot anions from pairing. r²SCAN then aged each by keeping whichever of over 100 local disturbances lowered it, and r²SCAN+rVV10 relaxed it to zero stress. Plain r²SCAN then relaxed its atoms once more. Each site is a random hollow of a cell. The film only relaxes about the defect, and isn't melted or annealed with it, so an impurity that was there during growth may be bonded otherwise. The search can move the defect by a bond or more, and to another place at each charge. Our plane-wave PAW DFT code relaxed each charge at fixed volume and spin, first in r²SCAN (500 eV) from distorted starts and from the neighbouring charges' structures, and then in HSE06 (450 eV) from the best of those, at Γ. Spin–orbit coupling and zero-point motion are left out. Charged cells have Kumagai and Oba's correction, and vertical levels that of Gake et al., both in our own code, with the film's dielectric constants from perturbation theory in r²SCAN, at Γ in one to three of its cells.", "known_error": "In our tests, mostly on vacancies, H and main-group guests in oxides and nitrides, a site's thermodynamic level in HSE06 moved by 0.05 eV in VASP at the same structures (root mean square), by 0.2 in a cell four times as large, and by 0.2 with 60% more starts, which moved a mean of six sites by 0.1. Most hardly moved, and a few by 1 eV or more. Those starts moved HSE06's vertical levels by 0.4 eV, and formation energies in both HSE06 and r²SCAN by 0.2, apart from two sites in Si₃N₄. Where we compared them, HSE06's gaps of such cells lay from about 1.5 eV under measured ones (SiO₂ and AlN) to about 1 over (Nb₂O₅), so whether a level near an edge is in a real film's gap isn't settled.", "check_against_measurements": "In HSE06, eleven vertical levels in amorphous oxides were 0.9 eV from measured absorption, photoemission and detrapping energies (root mean square), which misses our bar of 0.6, though an absorption also has the attraction that these leave out. The error in a change was 1.2 eV, against 2.1 for predicting none. HSE06's thermodynamic levels in two silicate glasses failed against redox potentials in melts: under 80% of pairs were in order, and changes were worse than predicting none. A melt compensates each charge and these cells don't, and the errors follow the defect's charge, by about 1 eV for each unit.", "definitions": "A level is the Fermi level at which two relaxed charges are equal in energy, whatever barrier lies between them. A vertical level keeps the atoms of its first charge, and has no attraction between electron and hole. Each method's edges are its own highest filled and lowest empty levels of the same cell with nothing added. They can be tail states, and they and the film's own traps can lie on the miscoordinated atoms that a fast quench leaves. U is the level at which a charge gains an electron less that at which it loses one. It is given only at sites where every carrier is on or beside the defect, and the spin on the Cu changes in both steps with no bond between anions made or broken, so its mean needn't be the difference of the mean levels. A carrier counts as spread if under about half of it lies in a sphere of 15 atoms' volume. So small a cell can't hold a shallow, hydrogen-like state. A state with no unpaired electron is spin-restricted. Each method has its own state of each charge, which is the lowest that it found, except that one with a spread carrier has to be 0.7 eV lower to count, and one with a carrier trapped elsewhere 0.5 eV. Charges that weren't tried can be lower, as the film itself can trap further carriers. A bond is any contact within 0.45 Å of the covalent radii's sum that no third atom bridges at over 80°. Formation energies have the Fermi level at the method's own valence edge, and exchange atoms with fcc Cu. They leave out what the glass itself gained, where undoing the defect shows a gain. If the Cu held all the change, its formal valence would be the charge. An atom's spin or share is that in its Voronoi cell.", "charges_tried": ["+3", "+2", "+1", "0", "−1"], "site": "6 of 6", "place_angstrom": [9.45, 5.5, 2.84], "the_host_cells_atoms_by_number_of_bonds_in_r2scan": {"O": {"2": 15, "3": 45, "4": 12}, "Ti": {"5": 8, "6": 23, "7": 5}}, "structure_before_relaxing_made_from_the_r2scan_host": {"lattice_angstrom": [[10.582, -0.169, -0.152], [-0.168, 10.951, 0.12], [-0.153, 0.122, 10.548]], "positions_angstrom": {"O1": [-0.01, 3.15, 8.22], "O2": [9.37, 5.27, 8.88], "O3": [4.66, -0.02, 1.69], "O4": [3.52, 3.83, 6.7], "O5": [1.16, 2.45, 2.52], "O6": [7.96, 3.39, 7.78], "O7": [9.93, 7.89, 6.51], "O8": [0.43, 7.26, 8.75], "O9": [1.83, 9.92, 9.15], "O10": [1.32, 9.81, 6.56], "O11": [4.61, 10.17, 10.16], "O12": [5.74, 5.97, 4.16], "O13": [5.62, 3.78, 8.56], "O14": [8.03, 3.57, 0.27], "O15": [0.67, 0.61, 4.63], "O16": [9.16, 1.46, 3.09], "O17": [7.42, 1.65, 5.21], "O18": [1.47, 5.74, 0.22], "O19": [4.72, 2.76, 0.78], "O20": [10.18, -0.33, 0.87], "O21": [1.76, 2.77, 5.14], "O22": [5.36, 8.09, 8.54], "O23": [0.26, 4.29, 3.61], "O24": [9.64, 9.71, 8.53], "O25": [5.68, 10.99, 4.35], "O26": [4.63, 3.5, 3.89], "O27": [6.1, 4.71, 1.46], "O28": [6.47, 1.17, 0.17], "O29": [2.71, 4.11, 1.88], "O30": [10.23, 8.82, 3.35], "O31": [8.55, 1.42, 9.38], "O32": [7.33, 10.29, 2.22], "O33": [3.77, 10.02, 7.43], "O34": [6.11, 7.77, 0.71], "O35": [7.59, 6.44, 2.45], "O36": [2.42, 8.8, 2.45], "O37": [0.41, 1.0, 9.59], "O38": [1.6, 11.02, 2.26], "O39": [7.51, 7.66, 5.13], "O40": [1.88, 4.78, 8.23], "O41": [8.64, 7.13, 0.03], "O42": [3.81, 5.35, 9.89], "O43": [2.73, 7.62, 7.74], "O44": [9.64, 6.5, 4.27], "O45": [8.19, 5.31, 6.35], "O46": [0.36, 5.3, 6.32], "O47": [4.0, 1.53, 8.75], "O48": [7.36, 9.68, 10.12], "O49": [9.75, 5.23, 1.09], "O50": [1.84, 1.57, 7.21], "O51": [6.51, 9.68, 6.74], "O52": [2.88, 5.04, 4.55], "O53": [3.11, 10.13, 4.9], "O54": [6.7, 5.86, 9.69], "O55": [5.56, 5.92, 6.8], "O56": [6.58, 1.99, 2.82], "O57": [8.51, 10.13, 4.84], "O58": [3.34, 1.38, 3.77], "O59": [4.65, 8.32, 5.73], "O60": [1.79, 7.45, 5.09], "O61": [7.66, 7.31, 7.89], "O62": [5.93, 3.48, 5.94], "O63": [0.57, 8.12, 0.8], "O64": [5.29, 8.68, 2.81], "O65": [2.96, 7.82, 10.3], "O66": [0.15, 3.09, 0.41], "O67": [2.66, 1.29, 0.13], "O68": [7.97, 4.11, 4.16], "O69": [9.87, 2.75, 5.64], "O70": [4.68, 1.25, 6.09], "O71": [1.31, 6.26, 2.64], "O72": [4.0, 6.35, 1.9], "Ti73": [6.78, 5.05, 8.0], "Ti74": [7.83, 5.43, 0.76], "Ti75": [2.17, 0.76, 5.47], "Ti76": [6.95, 7.91, 9.56], "Ti77": [10.16, 6.58, 10.28], "Ti78": [2.37, 7.3, 1.41], "Ti79": [5.65, 1.98, 4.56], "Ti80": [6.58, 2.72, 1.18], "Ti81": [0.74, 4.36, 1.75], "Ti82": [4.63, 4.91, 5.28], "Ti83": [11.09, 9.3, 1.92], "Ti84": [7.84, 5.87, 4.22], "Ti85": [0.95, 1.36, 0.87], "Ti86": [4.27, 4.63, 0.94], "Ti87": [-0.04, 2.32, 4.13], "Ti88": [3.79, 9.01, 8.99], "Ti89": [0.86, 6.01, 4.39], "Ti90": [5.02, 10.27, 5.98], "Ti91": [7.78, 0.33, 3.63], "Ti92": [4.69, 2.73, 7.41], "Ti93": [8.13, 3.26, 5.85], "Ti94": [9.2, 3.14, 9.23], "Ti95": [3.24, 10.59, 3.04], "Ti96": [9.7, 6.07, 7.18], "Ti97": [6.29, 7.83, 6.63], "Ti98": [2.78, 3.29, 3.62], "Ti99": [9.21, 8.47, 4.88], "Ti100": [4.68, 1.02, -0.04], "Ti101": [2.35, 6.23, 9.11], "Ti102": [1.21, 3.59, 6.98], "Ti103": [0.48, 9.05, 8.02], "Ti104": [9.09, -0.21, 9.76], "Ti105": [2.06, 0.79, 8.9], "Ti106": [2.75, 8.54, 6.1], "Ti107": [5.65, 6.99, 2.47], "Ti108": [5.99, 9.63, 1.24], "Cu109": [9.45, 5.5, 2.84]}}, "gap_in_hse06_ev": 4.19, "gap_in_r2scan_ev": 2.93, "levels": [{"charges": "+3/+2", "above_valence_edge_in_hse06_ev": 0.86, "below_conduction_edge_in_hse06_ev": 3.32, "above_valence_edge_in_r2scan_ev": 0.61}, {"charges": "+2/+1", "above_valence_edge_in_hse06_ev": 2.36, "below_conduction_edge_in_hse06_ev": 1.83, "above_valence_edge_in_r2scan_ev": 1.38}, {"charges": "+1/0", "above_valence_edge_in_hse06_ev": 3.48, "below_conduction_edge_in_hse06_ev": 0.71, "above_valence_edge_in_r2scan_ev": 2.86, "notes_on_hse06": ["Here a carrier lies mainly on the film's atoms beyond the defect's first neighbours at charge 0, in a trap that the film has anyway or that the defect made."]}, {"charges": "0/−1", "above_valence_edge_in_hse06_ev": 3.7, "below_conduction_edge_in_hse06_ev": 0.48, "above_valence_edge_in_r2scan_ev": 2.92, "notes_on_hse06": ["Here a carrier lies mainly on the film's atoms beyond the defect's first neighbours at charge 0 and −1, in a trap that the film has anyway or that the defect made."]}], "vertical_levels": [{"from_charge": "+3", "to_charge": "+2", "above_valence_edge_in_hse06_ev": 1.86, "below_conduction_edge_in_hse06_ev": 2.33}, {"from_charge": "+2", "to_charge": "+3", "above_valence_edge_in_hse06_ev": -0.17, "below_conduction_edge_in_hse06_ev": 4.35, "notes_on_hse06": ["Here it lies within the valence band."]}, {"from_charge": "+2", "to_charge": "+1", "above_valence_edge_in_hse06_ev": 3.82, "below_conduction_edge_in_hse06_ev": 0.37}, {"from_charge": "+1", "to_charge": "+2", "above_valence_edge_in_hse06_ev": 0.97, "below_conduction_edge_in_hse06_ev": 3.22}], "u_by_charge_in_hse06_ev": {"+2": 1.5}, "states_in_hse06": [{"charge": "+3", "unpaired_electrons": 2, "carriers": "on or beside the defect", "lowest_of_the_charges_tried_at_fermi_levels": "below 0.86 eV", "formation_energy_in_r2scan_ev": -3.47, "correction_included_in_hse06_ev": 0.96, "bonds_of_the_added_Cu": "O at 1.91, O at 1.92, O at 1.93, O at 2.01, O at 2.07 Å", "atoms_with_most_spin": [{"atom": "Cu109", "spin": 0.96}, {"atom": "O44", "spin": 0.41, "from_the_added_atom_angstrom": 1.9, "bonds": "Cu at 1.91, Ti at 2.03, Ti at 2.15, Ti at 2.28 Å"}, {"atom": "O71", "spin": 0.15, "from_the_added_atom_angstrom": 2.0, "bonds": "Ti at 1.92, Cu at 2.01, Ti at 2.04, Ti at 2.27 Å"}, {"atom": "O30", "spin": 0.15, "from_the_added_atom_angstrom": 1.9, "bonds": "Ti at 1.82, Cu at 1.93, Ti at 1.98 Å"}], "other_minima": [{"uncorrected_energy_over_this_in_hse06_ev": 0.02, "unpaired_electrons": 0}, {"uncorrected_energy_over_this_in_hse06_ev": 0.25, "unpaired_electrons": 0}], "unpaired_electrons_tried_in_either_method": [0, 2], "starts": {"HSE06": 3, "r²SCAN": 19}, "largest_force_ev_per_angstrom": 0.049, "relaxed_positions_of_atoms_that_moved_over_0.15_angstrom": {"O30": [9.94, 8.54, 3.09], "O35": [7.73, 6.41, 2.5], "O71": [1.11, 6.36, 2.67], "Ti73": [6.69, 4.93, 7.99], "Ti77": [10.16, 6.49, 10.12], "Ti84": [7.69, 5.78, 4.33], "Ti89": [1.19, 5.89, 4.53], "Cu109": [9.77, 6.75, 2.39]}}, {"charge": "+2", "unpaired_electrons": 1, "carriers": "on or beside the defect", "lowest_of_the_charges_tried_at_fermi_levels": "above 0.86 eV and below 2.36 eV", "formation_energy_in_r2scan_ev": -2.85, "correction_included_in_hse06_ev": 0.58, "bonds_of_the_added_Cu": "O at 1.94, O at 1.95, O at 2.01, O at 2.13, O at 2.27, O at 2.40 Å", "atoms_with_most_spin": [{"atom": "Cu109", "spin": 0.72}], "unpaired_electrons_tried_in_either_method": [1], "starts": {"HSE06": 2, "r²SCAN": 12}, "largest_force_ev_per_angstrom": 0.034, "relaxed_positions_of_atoms_that_moved_over_0.15_angstrom": {"O30": [10.08, 8.72, 3.17], "O63": [0.45, 8.04, 0.9], "Ti77": [10.15, 6.47, 10.14], "Ti89": [1.22, 5.88, 4.49], "Cu109": [9.87, 6.99, 2.3]}}, {"charge": "+1", "unpaired_electrons": 0, "carriers": "on or beside the defect", "lowest_of_the_charges_tried_at_fermi_levels": "above 2.36 eV and below 3.48 eV", "formation_energy_in_r2scan_ev": -1.48, "correction_included_in_hse06_ev": 0.25, "bonds_of_the_added_Cu": "O at 2.04, O at 2.07, O at 2.10, O at 2.29 Å", "unpaired_electrons_tried_in_either_method": [0, 2], "starts": {"HSE06": 2, "r²SCAN": 14}, "largest_force_ev_per_angstrom": 0.025, "relaxed_positions_of_atoms_that_moved_over_0.15_angstrom": {"O30": [10.04, 8.79, 3.18], "O48": [7.48, 9.66, 10.0], "Ti108": [5.86, 9.6, 1.35], "Cu109": [8.41, 8.34, 2.05]}}, {"charge": "0", "unpaired_electrons": 1, "carriers": "some trapped elsewhere in the film", "lowest_of_the_charges_tried_at_fermi_levels": "above 3.48 eV and below 3.70 eV", "formation_energy_in_r2scan_ev": 1.38, "bonds_of_the_added_Cu": "O at 2.04, O at 2.06, O at 2.10, O at 2.31 Å", "atoms_with_most_spin": [{"atom": "Ti102", "spin": 0.82, "from_the_added_atom_angstrom": 7.6, "bonds": "O at 1.92, O at 1.97, O at 2.06, O at 2.10, O at 2.20, O at 2.23, O at 2.39 Å"}], "other_minima": [{"uncorrected_energy_over_this_in_hse06_ev": 0.13, "unpaired_electrons": 1}], "unpaired_electrons_tried_in_either_method": [1], "starts": {"HSE06": 2, "r²SCAN": 11}, "largest_force_ev_per_angstrom": 0.024, "relaxed_positions_of_atoms_that_moved_over_0.15_angstrom": {"O30": [10.04, 8.8, 3.2], "Ti102": [1.3, 3.59, 6.87], "Cu109": [8.4, 8.35, 2.08]}}, {"charge": "−1", "unpaired_electrons": 2, "carriers": "some trapped elsewhere in the film", "lowest_of_the_charges_tried_at_fermi_levels": "above 3.70 eV", "formation_energy_in_r2scan_ev": 4.3, "correction_included_in_hse06_ev": -0.18, "bonds_of_the_added_Cu": "O at 2.05, O at 2.05, O at 2.08, O at 2.28 Å", "atoms_with_most_spin": [{"atom": "Ti102", "spin": 0.82, "from_the_added_atom_angstrom": 7.6, "bonds": "O at 1.92, O at 1.97, O at 2.05, O at 2.10, O at 2.20, O at 2.23, O at 2.38 Å"}, {"atom": "Ti108", "spin": 0.81, "from_the_added_atom_angstrom": 3.0, "bonds": "O at 1.89, O at 2.00, O at 2.03, O at 2.03, O at 2.12, O at 2.67, O at 2.67 Å"}], "other_minima": [{"uncorrected_energy_over_this_in_hse06_ev": 0.07, "unpaired_electrons": 2, "carriers": "some away from the defect"}, {"uncorrected_energy_over_this_in_hse06_ev": 0.92, "unpaired_electrons": 0}], "unpaired_electrons_tried_in_either_method": [0, 2], "starts": {"HSE06": 4, "r²SCAN": 20}, "largest_force_ev_per_angstrom": 0.042, "relaxed_positions_of_atoms_that_moved_over_0.15_angstrom": {"O24": [9.75, 9.83, 8.35], "O30": [10.04, 8.81, 3.21], "O32": [7.43, 10.15, 2.28], "O48": [7.53, 9.64, 9.93], "O64": [5.09, 8.65, 2.87], "Ti102": [1.31, 3.59, 6.86], "Ti104": [9.16, -0.16, 9.63], "Ti108": [5.87, 9.67, 1.33], "Cu109": [8.41, 8.32, 2.06]}}]}